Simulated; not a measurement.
{"formula": "C20H31N8O11V3Zn2", "space_group": "P1", "property": "refractive index and optical absorption", "method": {"name": "r²SCAN+rVV10 by independent particles, moved to HSE06's gap, without excitons, local fields, phonons or spin–orbit coupling", "program": "dft", "known_error": "In our tests on 54 crystals with direct gaps over 1.2 eV, it missed the refractive index measured below the gap by 3% on average, while Abbe numbers were about a quarter too high, and absorption near the edge was often only half the measured."}, "notes": ["The onsets share the error of HSE06's gap. In our tests on 25 oxides of early transition metals to which it gave 2 to 4 eV, HSE06 missed the measured gap, mostly an edge of absorption, by 0.4 eV on average, and was usually too wide.", "Coordinates of k are in the reciprocal axes of the conventional cell.", "The remaining notes are on the crystal's structure and ground state.", "The gap in r²SCAN+rVV10 is typically 20 to 30% too narrow, by our tests."], "caution": "The crystal's structure or ground state is in some doubt; see the notes after the results.", "values": {"refractive_index_at_long_wavelengths": 1.78, "electronic_permittivity": 3.15, "refractive_index_at_589_nm": 1.81, "refractive_index_at_589_nm_by_polarisation": {"at 56° from a": 1.75, "at 37° from a": 1.81, "at 24° from c": 1.88}, "birefringence_at_long_wavelengths": 0.122, "birefringence_at_589_nm": 0.131, "abbe_number": 27, "onset_of_direct_absorption_at_1_per_μm_eV": 4.15, "onset_above_band_gap_eV": 0.7, "onset_of_direct_absorption_at_10_per_μm_eV": 4.72, "direct_absorption_at_589_nm_per_μm": 0, "efficiency_of_an_ideal_solar_cell_0.5_μm_thick_by_direct_absorption_percent": 0.2}, "structure": {"cell": {"a": 8.271, "b": 9.644, "c": 9.69, "alpha": 67.17, "beta": 83.82, "gamma": 83.66}, "sites": [["Zn", "1a", 0.0072, 0.0034, -0.0042], ["Zn", "1a", 0.2169, 0.2084, 0.6722], ["V", "1a", 0.1379, 0.9358, 0.5697], ["V", "1a", 0.4255, 0.1043, 0.3488], ["V", "1a", 0.847, 0.1006, 0.3066], ["C", "1a", 0.0145, 0.4091, 0.4161], ["C", "1a", 0.0389, 0.5091, 0.5777], ["C", "1a", 0.1986, 0.6959, 0.0519], ["C", "1a", 0.2305, 0.8005, 0.2083], ["C", "1a", 0.2863, 0.5927, 0.1642], ["C", "1a", 0.3928, 0.5967, 0.3985], ["C", "1a", 0.455, 0.3088, 0.8088], ["C", "1a", 0.5444, 0.9228, 0.9279], ["C", "1a", 0.5514, 0.6402, 0.8043], ["C", "1a", 0.5871, 0.2397, 0.6374], ["C", "1a", 0.5693, 0.636, 0.3711], ["C", "1a", 0.5773, 0.8078, 0.7316], ["C", "1a", 0.6507, 0.9695, 0.9965], ["C", "1a", 0.6824, 0.373, 0.9178], ["C", "1a", 0.6656, 0.5755, 0.261], ["C", "1a", 0.6996, 0.2797, 0.7058], ["C", "1a", 0.7081, 0.5409, 0.8509], ["C", "1a", 0.7952, 0.8794, 0.8455], ["C", "1a", 0.8428, 0.6124, 0.2327], ["C", "1a", 0.9482, 0.6116, 0.4681], ["O", "1a", 0.0874, 0.1892, 0.8651], ["O", "1a", 0.1372, 0.3624, 0.0274], ["O", "1a", 0.0935, 0.7636, 0.6612], ["O", "1a", 0.1748, 0.0057, 0.6972], ["O", "1a", 0.3159, 0.9366, 0.4468], ["O", "1a", 0.3532, 0.2261, 0.4239], ["O", "1a", 0.3887, 0.1729, 0.1709], ["O", "1a", 0.641, 0.0595, 0.3718], ["O", "1a", 0.8574, 0.2817, 0.2157], ["O", "1a", 0.9173, 0.0127, 0.1919], ["O", "1a", 0.9699, 0.0422, 0.4632], ["N", "1a", 0.0801, 0.3838, 0.5432], ["N", "1a", 0.164, 0.8251, 0.0814], ["N", "1a", 0.3053, 0.6612, 0.2617], ["N", "1a", 0.4342, 0.2584, 0.7029], ["N", "1a", 0.6136, 0.3229, 0.8139], ["N", "1a", 0.638, 0.8665, 0.8327], ["N", "1a", 0.8073, 0.9423, 0.9435], ["N", "1a", 0.9329, 0.5459, 0.3674], ["H", "1a", 0.0229, 0.3334, 0.3576], ["H", "1a", 0.0354, 0.3426, 0.0907], ["H", "1a", 0.0788, 0.5188, 0.6755], ["H", "1a", 0.1066, 0.2533, 0.918], ["H", "1a", 0.1581, 0.6854, 0.9544], ["H", "1a", 0.2207, 0.2938, 0.0907], ["H", "1a", 0.2263, 0.8787, 0.2639], ["H", "1a", 0.3316, 0.4773, 0.1868], ["H", "1a", 0.3272, 0.6389, 0.4799], ["H", "1a", 0.3601, 0.3335, 0.8831], ["H", "1a", 0.3858, 0.4749, 0.4402], ["H", "1a", 0.4131, 0.928, 0.9345], ["H", "1a", 0.4622, 0.6196, 0.9008], ["H", "1a", 0.463, 0.8731, 0.6941], ["H", "1a", 0.4953, 0.6124, 0.7218], ["H", "1a", 0.5746, 0.7586, 0.3317], ["H", "1a", 0.6045, 0.1982, 0.5481], ["H", "1a", 0.599, 0.3442, 0.0185], ["H", "1a", 0.612, 0.6255, 0.1522], ["H", "1a", 0.625, 1.0224, 0.077], ["H", "1a", 0.6227, 0.5863, 0.4801], ["H", "1a", 0.6595, 0.4532, 0.3001], ["H", "1a", 0.6647, 0.8318, 0.6339], ["H", "1a", 0.7623, 0.5655, 0.9363], ["H", "1a", 0.7981, 0.3069, 0.9482], ["H", "1a", 0.7979, 0.5648, 0.7547], ["H", "1a", 0.8308, 0.2771, 0.6922], ["H", "1a", 0.8516, 0.7339, 0.1917], ["H", "1a", 0.8951, 0.8407, 0.7847], ["H", "1a", 0.9054, 0.5712, 0.1497], ["H", "1a", 0.8978, 0.7247, 0.4499]], "relaxed_in": "r²SCAN+rVV10", "starting_structure": "a measured one from the Crystallography Open Database"}, "ground_state": {"method": "r²SCAN+rVV10", "program": "dft", "energy_above_hull_meV_per_atom": 135, "magnetic_order": "none"}, "notes_on_the_results": {"notes": ["Every transition is moved up by 0.87 eV, which makes the least direct gap 3.50 eV, as in HSE06. The band gap in HSE06 is 3.46 eV, and without phonons nothing is absorbed between the two.", "The transition across r²SCAN+rVV10's least direct gap, at the zone-boundary point k = (0.5, 0.5, 0.5), is forbidden or nearly so: its Kane energy 2|p|²/m is under 0.01 eV. The first transition at that point whose mean Kane energy is 1 eV or more lies 2.68 eV higher.", "Direct absorption that is under 1 per μm, but can still matter in a thick piece, begins at the least direct gap of 3.50 eV.", "Some polarisation reaches 1 per μm at 3.91 eV, and at 4.30 eV all of them do, a spread of 0.39 eV. The first polarisation lies at 17° from b and the last at 20° from a, 87° apart. In between, the strongest absorption falls back to 0.91 per μm, at 4.02 eV.", "Up to 11 eV, the mean ε₂, smoothed by 0.1 eV, has peaks of 3.0 at 6.3 eV and 3.6 at 7.1 eV.", "The remaining notes are on the crystal's structure and ground state.", "Its volume ends 6% smaller than in the measured structure from which it began."]}, "run_times": {"this_property": ["HSE06 single point with band energies (75 atoms, 12 k-points, bands at 4 k-points): 58 s on 32 vCPUs (AMD EPYC).", "r²SCAN+rVV10 single point with independent-particle optics (75 atoms, 24 k-points, 330 bands, k·p interpolation between the k-points): 69 s on 16 vCPUs (AMD EPYC).", "r²SCAN+rVV10 single point with independent-particle optics (75 atoms, 24 k-points, 1 k-point for the optics, 118 empty bands): 89 s on 16 vCPUs (AMD EPYC).", "Together these used 73 vCPU-minutes."]}}